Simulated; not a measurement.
{"formula": "LaTa4N6", "space_group": "Cmcm", "property": "optical response and colour of a metal", "method": {"name": "r²SCAN", "program": "dft", "known_error": "In our tests on 21 metals, its reflectance near 633 nm missed the measured one by 4 percentage points in the median, but by 19 to 28 in copper, TiN and AuAl₂, and in an earlier test by 38 in VN."}, "notes": ["The spectrum is that of independent particles, without local fields or spin–orbit coupling. The free electrons' damping isn't calculated, but taken as 0.1 eV. The transitions between bands are smeared by 0.1 eV, and their lifetimes, which would smooth peaks and dips, are left out.", "A reflectance is a flat surface's at normal incidence, and the colour is that of its mirror reflection in daylight. They and ε are means over polarisations. The film is free-standing and has that mean ε, and the sunlight is AM1.5G. The sphere is far smaller than the wavelength, and a value for a range is a mean over photon energy.", "The lowest plasmon is taken as the first energy at which ε₁ rises through zero with an ε₂ under 2, or under 5 if that zero is sharp. The strongest peak of energy loss can lie far higher. Over 8 eV ε₁ often grazes zero, so the plasmon can be many eV wide, and another zero could have counted. Its energy hasn't been tested against measurement."], "caution": "Some of these results are doubtful; see the notes after them.", "structure": {"cell": {"a": 3.164, "b": 10.318, "c": 15.816}, "sites": [["La", "4c", 0, 0.1528, 0.25], ["Ta", "8f", 0, 0.1035, 0.6283], ["Ta", "8f", 0, 0.3519, 0.5418], ["N", "4a", 0, 0, 0], ["N", "4c", 0, 0.8461, 0.25], ["N", "8f", 0, 0.265, 0.0925], ["N", "8f", 0, 0.4684, 0.6507]], "relaxed_in": "r²SCAN", "starting_structure": "a calculated one from the Alexandria database"}, "values": {"unscreened_plasma_energy_of_free_electrons_eV": 2.95, "least_unscreened_plasma_energy_over_polarisations_eV": 1.28, "polarisation_of_plasmon_and_onset": "along a", "lowest_plasmon_eV": 15.18, "interband_onset_eV": null, "reflectance_percent": {"450 nm": 35, "550 nm": 54, "633 nm": 60, "650 nm": 61}, "permittivity_at_633_nm": {"ε1": -1.5, "ε2": 21}, "interband_ε2": {"0.5 eV": 21, "0.75 eV": 14, "1 eV": 13, "1.25 eV": 16, "1.5 eV": 28, "2 eV": 19, "3 eV": 7.8, "5 eV": 7.0}, "plasmonic_quality_−ε1/ε2_at_633_nm": 0.07, "colour_CIELAB": {"L*": 78, "a*": 0, "b*": 19, "C*": 19}, "sunlight_absorbed_by_an_opaque_piece_percent": 48, "daylight_through_a_10_nm_film_percent": 30, "width_of_hyperbolic_range_eV": 0.36, "absorption_of_a_small_sphere_in_water_um2_per_um3": {"400 to 700 nm": 20, "700 to 1350 nm": 3.3}, "mean_interband_ε2_from_800_to_2500_nm": 17}, "ground_state": {"method": "r²SCAN", "program": "dft", "energy_above_hull_meV_per_atom": 78, "magnetic_order": "none"}, "notes_on_the_results": {"notes": ["The free electrons' plasma energy is 2.95 eV (4.8 along a, 1.3 along b and 1.3 along c). The plasmon is given for light polarised along a, where the crystal conducts best. That polarisation's ε₁ first rises through zero at 2.72 eV, but with an ε₂ of 5.1 that is too damped to count as a plasmon. The lowest zero that is sharp, or has little loss, is the plasmon at 15.18 eV.", "Up to 8 eV, the mean ε₂ of the transitions between bands has a local peak of 29 at 1.6 eV. For light polarised along a, the ε₂ of the transitions between bands is already over 1 at 0.3 eV, the lowest energy that is looked at, so no onset is given. A clear window, in which it stays under 1 just above the plasmon, is looked for only where the plasmon lies under 5 eV.", "At 633 nm, by axis, ε is −8.6 + 13i along a, 12 + 27i along b and −7.8 + 23i along c. Depending on the polarisation, it reflects 63% along a, 54% along b and 63% along c, a contrast of 9 points.", "Between 0.5 and 5 eV, a small sphere of it in water absorbs with its most prominent peak at 2.56 eV, where its cross-section for each volume is 28 μm² per μm³ and ε is −1.9 + 5.5i for the polarisation that absorbs most. By 5 eV that cross-section has risen further, to 36. The sphere's plasmon needs ε₁ near −3.5 and a small ε₂.", "From 0.32 eV to 0.68 eV the crystal is hyperbolic: ε₁ is negative for one polarisation and positive for another, and in both larger in size than ε₂. The loss matters least at 0.37 eV, where ε is −131 + 92i along a, 19 + 18i along b and 14 + 9.4i along c. Its lower end is set by the positive ε₁, and just beyond it ε is 18 + 18i along b. Its upper end is set by the negative ε₁, and just beyond it ε is −36 + 36i along a.", "Its free electrons move almost only along one direction. Such a metal often opens a gap by a Peierls distortion, which needs a larger cell or less symmetry than the relaxation allows. r²SCAN misplaces the f levels of La, so the transitions from or to them are unreliable."]}, "run_times": {"this_property": ["r²SCAN single point with independent-particle optics (22 atoms, 216 k-points, 108-point k-mesh for the optics, 243 bands, k·p interpolation between the k-points): 76 s on 16 vCPUs (AMD EPYC)."]}}